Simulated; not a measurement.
{"formula": "Ca2N", "space_group": "R-3m", "property": "Bader charges", "method": {"name": "r²SCAN+rVV10, with Bader's analysis of the density", "program": "our DFT code", "known_error": "In our tests on over 100 crystals, our DFT code's and VASP's mean charges of an element differed by 0.01 e in the median, and by about 0.3 e at most, in perchlorates, where our DFT code's match a calculation with all the electrons."}, "notes": ["A Bader charge is not an oxidation state: in a salt it's usually smaller, and in an alloy it also counts how the atoms share the space.", "Our own script averages the atoms' charges, and gives any maximum of the density on a bond between two like atoms of a non-metal or metalloid to those atoms.", "Electrons between the atoms, as in an electride, count as an atom's unless the density has a maximum there."], "values": {"mean_charges_e": {"Ca": 1.04, "N": -2.07}, "mean_basin_volumes_Å3": {"Ca": 24.5, "N": 22.1}}, "structure": {"cell": {"a": 3.58, "c": 19.205}, "sites": [["Ca", "6c", 0, 0, 0.2685], ["N", "3a", 0, 0, 0]], "relaxed_in": "r²SCAN+rVV10", "starting_structure": "a measured one from the Crystallography Open Database"}, "ground_state": {"method": "r²SCAN+rVV10", "program": "our DFT code", "energy_above_hull_meV_per_atom": 0, "magnetic_order": "none"}, "run_times": {"this_property": ["Our DFT code, r²SCAN+rVV10 single point with Bader charges (3 atoms, 3,200 k-points): 9 s on 4 vCPUs (AMD EPYC)."]}}